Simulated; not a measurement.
{"formula": "Cu5ZnO8", "space_group": "F-43m", "property": "band gap", "method": {"name": "HSE06, without phonons or spin–orbit coupling", "program": "dft", "known_error": "In our tests on nine magnetic oxides of copper, HSE06's gap was always wider than the measured one, by 1.4 eV on average."}, "notes": ["Whether the gap is direct is judged in the zone of the magnetic cell, which is twice as large as the crystal's primitive cell and folds its bands.", "HSE06 can hold up moments and open a false gap in a compound of more than divalent copper that is really a metal.", "The remaining notes are on the crystal's structure and ground state.", "r²SCAN can choose the wrong magnetic order, or give one to a crystal that really has none."], "caution": "The crystal's structure or ground state is in some doubt; see the notes after the results.", "structure": {"cell": {"a": 8.244}, "sites": [["Cu", "4a", 0, 0, 0], ["Cu", "16e", 0.6246, 0.6246, 0.6246], ["Zn", "4c", 0.25, 0.25, 0.25], ["O", "16e", 0.3858, 0.3858, 0.3858], ["O", "16e", 0.8652, 0.8652, 0.8652]], "relaxed_in": "r²SCAN", "starting_structure": "a calculated one from the Alexandria database"}, "values": {"band_gap_eV": 2.13, "gap_type": "indirect", "least_direct_gap_eV": 2.26}, "ground_state": {"method": "r²SCAN", "program": "dft", "energy_above_hull_meV_per_atom": 21, "band_gap_eV": 0.27, "magnetic_order": "antiferromagnetic"}, "notes_on_the_results": {"notes": ["The remaining notes are on the crystal's structure and ground state.", "In its magnetic order, a distortion strains the crystal by up to 2.3% and shifts atoms by up to 0.04 Å, which is averaged out in the structure that is given."]}, "run_times": {"this_property": ["HSE06 single point with band energies (28 atoms, 32 k-points, bands at 1 k-point, spin-polarised): 2.3 min on 16 vCPUs (AMD EPYC)."]}}